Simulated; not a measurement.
{"formula": "LaTaN3", "space_group": "C2/m", "property": "relaxed structure and formation energy", "method": {"name": "r²SCAN", "program": "dft", "known_error": "On compounds other than oxides and halides in our tests, it missed measured formation enthalpies by 0.06 eV per atom and volumes by 1.6% on average. Its competing phases and elements may have used any of our builds. Put on one zero, their energies agreed within 0.13 meV per atom in nine of ten, but about one magnetic run in fifty ended in another state."}, "notes": ["DFT took every step of the relaxation. No distortion of lower symmetry was looked for, except any that an order of spins or orbitals brings, so the crystal may be unstable against one.", "The values with spin–orbit coupling rest on a further run, with no atom moved. All the others leave it out.", "The hull is built from a list of measured and predicted phases of these elements, in the same method. Most of those were relaxed by a learned potential and then loosely by DFT, which in a few left the potential's cell as it was.", "In our tests the cohesive energies of 22 transition metals missed by 0.4 eV per atom on average, and a compound carries its elements' errors in proportion.", "A label such as N1 counts that element's sites, in the structure's order.", "The formation energy is relative to double hcp La, bcc Ta and N₂ molecules.", "The gap in r²SCAN is typically 20 to 30% too narrow, by our tests."], "caution": "Some of these results are doubtful; see the notes after them.", "values": {"formation_energy_eV_per_atom": -1.351, "energy_above_hull_meV_per_atom": 81, "cohesive_energy_eV_per_atom": 6.6, "band_gap_eV": 1.95, "gap_is_direct": false, "least_direct_gap_eV": 2.13, "density_g_per_cm3": 7.56, "volume_Å3_per_atom": 15.89, "magnetic_order": "none", "formation_energy_with_spin_orbit_eV_per_atom": -1.348, "band_gap_with_spin_orbit_eV": 1.95, "least_direct_gap_with_spin_orbit_eV": 2.13, "dimensions_of_bonding": 3, "is_polar": false, "nearest_neighbours_Å": {"N–N": 1.37, "Ta–N": 1.88, "La–N": 2.4}, "neighbours": {"La": "7 N at 2.40 to 2.74 Å, 4 Ta (2 at 3.50 and 2 at 3.85 Å) and 3 La (1 at 3.71 and 2 at 3.76 Å)", "Ta": "5 N at 1.88 to 2.09 Å, 2 Ta at 3.21 Å and 4 La (2 at 3.50 and 2 at 3.85 Å) [TaN₅ square pyramid; 2 more Ta at 3.76 Å]", "N1": "3 Ta (2 at 2.07 and 1 at 2.09 Å) and 1 La at 2.47 Å", "N2": "1 Ta at 1.88 Å and 2 La at 2.40 Å", "N3": "1 N at 1.37 Å, 1 Ta at 2.02 Å (N–N–Ta 167°) and 4 La (2 at 2.71 and 2 at 2.74 Å)"}, "lowest_mixture_of_other_formulas": [{"formula": "La3Ta2N6", "space_group": "I4/mmm", "share_of_atoms": 0.733, "formation_energy_eV_per_atom": -1.643, "structure_is_from": "the Materials Project"}, {"formula": "Ta3N5", "space_group": "Cmcm", "share_of_atoms": 0.178, "formation_energy_eV_per_atom": -1.274, "structure_is_from": "the Materials Project"}, {"formula": "N2", "space_group": "Pa-3", "share_of_atoms": 0.089, "formation_energy_eV_per_atom": -0.016, "structure_is_from": "the Materials Project"}], "energy_above_that_mixture_meV_per_atom": 81}, "structure": {"cell": {"a": 14.783, "b": 3.755, "c": 5.989, "beta": 107.05}, "sites": [["La", "4i", 0.0903, 1, 0.2906], ["Ta", "4i", 0.3388, 1, 0.1221], ["N", "4i", 0.1906, 1, 0.0249], ["N", "4i", 0.3705, 1, 0.4495], ["N", "4i", 0.4639, 1, 0.0497]], "relaxed_in": "r²SCAN", "before_relaxation": {"source": "a calculated one from the Alexandria database", "space_group": "P-1", "cell": {"a": 3.759, "b": 6.05, "c": 7.486, "alpha": 103.99, "beta": 97.9, "gamma": 93.84}, "sites": [["La", "2i", 0.2003, 0.3211, 0.1593], ["Ta", "2i", 0.2794, 0.0961, 0.6787], ["N", "2i", 0.2317, 0.0604, 0.3872], ["N", "2i", 0.262, 0.4171, 0.7828], ["N", "2i", 0.4003, 0.0136, 0.9212]]}}, "notes_on_the_results": {"notes": ["The crystal's relaxation began in space group P-1 with 10 atoms in the primitive cell, and ended within 0.03 Å of the higher symmetry of space group C2/m.", "Through its 7 N, La shares faces with 3 La, edges with 2 La and 2 Ta, and corners with 5 Ta. Through its 5 N, Ta shares edges with 2 La and 2 Ta, and corners with 5 La and 2 Ta (Ta–N–Ta 131°).", "Started from a learned potential's guess instead, DFT relaxes the crystal into another form, which isn't clearly lower.", "Another structure of this formula, one from the Materials Project in space group P2_1/c, lies 22 meV per atom below the crystal. That structure has a formation energy of −1.373 eV per atom and 13.7 Å³ per atom, and is listed with 20 atoms in its primitive cell. On its own mesh of k-points, that structure's gap is 0.8 eV in r²SCAN (a full calculation, which looks between those k-points, may find it up to 1 eV narrower, or closed).", "No moments survive from a start with parallel spins.", "The band gap is indirect, from a point near k = (0.99, 0.44, 0) to a point near k = (0.47, 0, −0.2). The least direct gap lies at a point near k = (0.61, 0, −0.2). Here k is in the reciprocal axes of the conventional cell."]}, "run_times": {"relaxation_and_ground_state": ["The learned potential PET-MAD, first guess at the structure, which DFT may not use (10 atoms): 8 s on 4 vCPUs (AMD EPYC).", "r²SCAN single point, 3 runs (10 atoms): from 10 s (48 k-points) to 13 s (63 k-points, spin-polarised) on 4 vCPUs (Intel Xeon), summing to 36 s.", "r²SCAN single point (10 atoms, 280 k-points): 16 s on 16 vCPUs (Intel Xeon).", "r²SCAN relaxation, 5 runs (10 atoms): from 5 s (48 k-points, 10 steps) to 20 s (300 k-points, 2 steps) on 16 vCPUs, summing to 51 s.", "r²SCAN single point with band energies (10 atoms, 60 k-points, bands at 216 k-points): 4 s on 16 vCPUs (AMD EPYC).", "r²SCAN single point with band energies, 2 runs (10 atoms, 60 k-points): 14 s (bands at 15 k-points) and 23 s (bands at 54 k-points) on 4 vCPUs (Intel Xeon).", "r²SCAN+SOC single point with band energies (10 atoms, 48 k-points, bands at 13 k-points): 4 s on 16 vCPUs (AMD EPYC).", "Together these used 25 vCPU-minutes."]}}